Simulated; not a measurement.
{"formula": "Ba2Ti5O9", "space_group": "Pmm2", "property": "relaxed structure and formation energy", "method": {"name": "r²SCAN+U (U = 1.4 eV on Ti)", "program": "dft", "known_error": "On oxides and halides with a U in our tests, it missed measured formation enthalpies by 0.03 eV per atom and volumes by 1% on average. Its competing phases and elements may have used any of our builds. Put on one zero, their energies agreed within 0.13 meV per atom in nine of ten, but about one magnetic run in fifty ended in another state."}, "notes": ["The hull is built from a list of measured and predicted phases of these elements, in the same method. Most of those were relaxed by a learned potential and then loosely by DFT, which in a few left the potential's cell as it was.", "The energies of the metals with a U, and of O₂, F₂ and Cl₂, each have a shift that is fitted to measured formation enthalpies.", "A label such as Ti1 counts that element's sites, in the structure's order.", "The formation energy is relative to bcc Ba, Ti's fitted energy and O₂'s fitted energy.", "Our list of phases has no other structure of this formula, so none was compared.", "Its gap is called direct or indirect in the zone of the magnetic cell, which is twice as large as the crystal's primitive cell and folds its bands.", "In our tests on six oxides and oxyhalides of Ti or V with one d electron, the gap in r²SCAN with a U was 0.1 to 0.7 eV too narrow in three, but about 0.8 too wide in the three whose measured gaps are only 0.1 to 0.2 eV.", "r²SCAN+U can choose the wrong magnetic order, or give one to a crystal that really has none.", "A U can give moments to a compound with one d electron that really has none, as it does the metal SrVO₃, and VO₂, whose ions really pair.", "With a U, an order of the d orbitals can distort a crystal far more than it really does."], "caution": "Some of these results are doubtful; see the notes after them.", "values": {"formation_energy_eV_per_atom": -3.085, "energy_above_hull_meV_per_atom": 40, "band_gap_eV": 0.17, "gap_is_direct": false, "least_direct_gap_eV": 0.39, "density_g_per_cm3": 5.49, "volume_Å3_per_atom": 12.43, "magnetic_order": "antiferromagnetic", "kind_of_order_is_decided_in_this_method": true, "net_moment_μB_per_formula_unit": 0.0, "dimensions_of_bonding": 3, "is_polar": true, "nearest_neighbours_Å": {"Ti–O": 1.87, "Ba–O": 2.82}, "neighbours": {"Ba": "12 O at 2.82 to 2.88 Å [BaO₁₂ cuboctahedron]", "Ti1 and Ti2": "4 O at 2.01 to 2.06 Å and 8 Ti at 2.85 to 2.97 Å", "Ti3": "6 O at 1.87 to 2.15 Å [TiO₆ octahedron, uneven bonds]", "Ti4": "5 O at 1.96 to 2.05 Å and 4 Ti (1 at 2.96 and 3 at 2.97 Å) [TiO₅ square pyramid]", "O1": "4 Ti (1 at 2.01 and 3 at 2.02 Å)", "O2 and O6": "2 Ti at 1.96 to 2.02 Å (174 to 176° apart) and 4 Ba at 2.82 to 2.88 Å", "O3": "2 Ti at 1.87 and 2.15 Å (180° apart) and 4 Ba at 2.86 Å", "O4 and O5": "3 Ti at 1.98 to 2.06 Å and 2 Ba at 2.85 to 2.88 Å"}, "shortest_distances_of_other_pairs_Å": {"Ba–Ti": 3.44}, "lowest_mixture_of_other_formulas": [{"formula": "BaTiO3", "space_group": "R3m", "share_of_atoms": 0.508, "formation_energy_eV_per_atom": -3.412, "structure_is_from": "the Materials Project"}, {"formula": "Ba2Ti13O22", "space_group": "C2/m", "share_of_atoms": 0.434, "formation_energy_eV_per_atom": -3.213, "structure_is_from": "the Materials Project"}, {"formula": "Ti", "share_of_atoms": 0.059}], "energy_above_that_mixture_meV_per_atom": 40}, "structure": {"cell": {"a": 4.041, "b": 12.231, "c": 4.023}, "sites": [["Ba", "2g", 0, 0.3349, 0], ["Ti", "1a", 0, 0, 0.4984], ["Ti", "1c", 0.5, 0, 0.9988], ["Ti", "1d", 0.5, 0.5, 0.4855], ["Ti", "2h", 0.5, 0.1779, 0.4997], ["O", "1a", 0, 0, 0.9997], ["O", "1b", 0, 0.5, 0.511], ["O", "1d", 0.5, 0.5, 0.0204], ["O", "2g", 0, 0.1681, 0.5046], ["O", "2h", 0.5, 0.1683, 0.0076], ["O", "2h", 0.5, 0.3379, 0.5106]], "relaxed_in": "r²SCAN+U (U = 1.4 eV on Ti)", "before_relaxation": {"source": "a calculated one, made by putting other elements into a structure from the Materials Project or the Crystallography Open Database and relaxing it with the learned potential PET-OMat", "space_group": "P4/mmm", "cell": {"a": 4.051, "c": 12.308}, "sites": [["Ba", "2g", 0, 0, 0.1645], ["Ti", "1c", 0.5, 0.5, 0], ["Ti", "2e", 0, 0.5, 0.5], ["Ti", "2h", 0.5, 0.5, 0.3246], ["O", "1b", 0, 0, 0.5], ["O", "2f", 0, 0.5, 0], ["O", "2h", 0.5, 0.5, 0.1634], ["O", "4i", 0, 0.5, 0.3344]]}}, "notes_on_the_results": {"notes": ["A learned potential took the relaxation's first steps, and DFT finished it. Its relaxation looked for no distortion of lower symmetry, except any that an order of spins or orbitals brings. A separate calculation of its harmonic phonons, in the same method, gave an imaginary mode. That may mean that the crystal would distort at 0 K, but in a metal or a magnet it can also be only an error of that calculation. These values are for the structure as given.", "The crystal's relaxation began in space group P4/mmm with 16 atoms in the primitive cell, and didn't keep that symmetry.", "Through its 12 O, Ba shares faces with 5 Ba and 8 Ti, and corners with 8 Ba and 4 Ti. Through their 4 O, Ti1 and Ti2 each share corners with 4 Ba and 10 Ti (Ti–O–Ti 90 to 180°). Through its 6 O, Ti3 shares faces with 8 Ba, and corners with 6 Ti (Ti–O–Ti 174 to 180°). Through its 5 O, Ti4 shares faces with 4 Ba, and corners with 9 Ti (Ti–O–Ti 92 to 176°).", "The lowest calculated mixture of competing phases rests on the fitted energy of Ti, with which that metal's compounds are usually off by 0.1 eV for each of its atoms, and seldom by over 0.3. Alloys and other metal-rich compounds of Ti are left out in r²SCAN+U, and one of them might lower the mixture.", "Against the structure on which the magnetic orders were first compared, the lowest one's relaxation shifts atoms by up to 0.07 Å.", "Occupations of the d shells' natural orbitals, out of 1 for each spin, with U = 1.4 eV on Ti: Ti3, majority 0.28 × 2, 0.23, 0.19, 0.18 and minority 0.28, 0.27, 0.19, 0.18, 0.16; Ti1, majority 0.61, 0.48, 0.43, 0.23, 0.13 and minority 0.24, 0.21, 0.11, 0.10 × 2; Ti2, majority 0.65, 0.39, 0.32, 0.22, 0.13 and minority 0.27, 0.22, 0.21, 0.12, 0.11; Ti4, majority 0.47, 0.33, 0.26, 0.20, 0.16 and minority 0.32, 0.24, 0.15, 0.14, 0.12.", "The electrons with a U may settle in several states, and this is the lowest that a search found in this cell. The orbitals with a U have less symmetry than the starting structure, and the atoms were free to follow."]}, "run_times": {"relaxation_and_ground_state": ["r²SCAN+U single point, 16 runs: from 11 s to 60 s (both of those: 16 atoms, 50 k-points, spin-polarised) on 4 vCPUs (AMD EPYC), summing to 7.4 min.", "r²SCAN+U single point, 10 runs (spin-polarised): from 14 s to 93 s (both of those: 32 atoms, 64 k-points, light settings) on 16 vCPUs (AMD EPYC), summing to 5.1 min.", "r²SCAN+U search for the lowest filling of the orbitals, 3 runs (spin-polarised, light settings): from 25 s (32 atoms, 6 k-points) to 3.4 min (16 atoms, 16 k-points) on 4 vCPUs (AMD EPYC), summing to 4.4 min.", "r²SCAN+U relaxation, 5 runs (spin-polarised): from 16 s (16 atoms, 243 k-points, 6 steps) to 1.7 min (32 atoms, 135 k-points, 9 steps) on 16 vCPUs (AMD EPYC), summing to 4.3 min.", "r²SCAN+U single point, 2 runs (16 atoms, 128 k-points, spin-polarised, light settings): 2.7 to 2.9 min each on 4 vCPUs (AMD EPYC).", "r²SCAN+U single point with band energies, 2 runs (32 atoms, 216 k-points, spin-polarised): 84 s (bands at 32 k-points) and 2.0 min (bands at 97 k-points) on 16 vCPUs (AMD EPYC).", "Together these used 4.6 vCPU-hours."]}}